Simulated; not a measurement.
{"formula": "Zn2NiAsO6", "space_group": "C2/c", "property": "Bader charges", "method": {"name": "r²SCAN+U (U = 2.4 eV on Ni), with Bader's analysis of the density", "program": "our DFT code", "known_error": "In our tests on over 100 crystals, our DFT code's and VASP's mean charges of an element differed by 0.01 e in the median, and by about 0.3 e at most, in perchlorates, where our DFT code's match a calculation with all the electrons."}, "notes": ["Sites are numbered by element in the order of the structure's list, and are given only where an element's atoms differ by 0.05 e or more.", "A Bader charge is not an oxidation state: in a salt it's usually smaller, and in an alloy it also counts how the atoms share the space.", "Our own script averages the atoms' charges, and gives any maximum of the density on a bond between two like atoms of a non-metal or metalloid to those atoms.", "The remaining notes are on the crystal's structure and ground state.", "In our tests on oxides, the gap in r²SCAN with a U missed measured ones by 0.5 eV on average, and was about as often too wide as too narrow.", "r²SCAN+U can choose the wrong magnetic order, or give one to a crystal that really has none."], "structure": {"cell": {"a": 9.446, "b": 8.492, "c": 5.14, "beta": 94.99}, "sites": [["Zn", "8f", 0.1855, 0.0987, 0.291], ["Ni", "4e", 0, 0.4162, 0.25], ["As", "4e", 0, 0.7582, 0.25], ["O", "8f", 0.0992, 0.2629, 0.0743], ["O", "8f", 0.1063, 0.4137, 0.6253], ["O", "8f", 0.1262, 0.1065, 0.6457]], "relaxed_in": "r²SCAN+U (U = 2.4 eV on Ni)", "starting_structure": "a calculated one from the Alexandria database"}, "values": {"mean_charges_e": {"Zn": 1.37, "Ni": 1.47, "As": 2.87, "O": -1.18}, "charges_of_unlike_sites_e": {"O1": -1.14, "O2": -1.14, "O3": -1.26}, "mean_basin_volumes_Å3": {"Zn": 10.1, "Ni": 7.6, "As": 5.9, "O": 11.5}}, "ground_state": {"method": "r²SCAN+U", "program": "our DFT code", "energy_above_hull_meV_per_atom": 18, "magnetic_order": "antiferromagnetic"}, "run_times": {"this_property": ["Our DFT code, r²SCAN+U single point with Bader charges (40 atoms, 90 k-points, spin-polarised): 82 s on 16 vCPUs (AMD EPYC)."]}}